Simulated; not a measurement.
{"formula": "YNiSb", "space_group": "F-43m", "property": "orbital make-up of the electronic states", "method": {"name": "r²SCAN, with Löwdin's projections of the states", "program": "our DFT code", "known_error": "In our tests on 61 crystals, our DFT code and VASP agreed within 0.05 eV on a centre and 1 point on a share nine times in ten, but another choice of orbitals often changes a share by 10 to 60% of itself, and typically moves a centre by 0.1 eV, or by 0.3 for an early metal's d and 0.7 for a metal's p."}, "notes": ["Our DFT code projects the states on free atoms' orbitals, made orthogonal by Löwdin's method, and our own script averages over energy, so counts and shares are approximate.", "A shell's centre is the mean energy of the middle 80% of its filled states, over all its element's atoms, and its marks are the means around their 10% and 90% points. Its count includes its share of the bonds, so a formally empty shell has one too.", "Energies are from the valence-band top, and states are counted down to −12 eV, or −17 for Y 4d, Sb 5s and Sb 5p. A shell may have gaps between its marks, so its centre is a mean and needn't be a level. Weight in a distant band can pull a mark far out, and the centre too.", "The shares of the highest filled and the lowest empty state are means over any states that are degenerate with them. Those within 0.3 eV can differ, since a flatter band nearby can outweigh that state.", "The rest of the states lies in shells that aren't named, such as most elements' outer s, or in no orbital, as between the atoms. Most metals' empty p shells aren't projected on, so their neighbours' counts and shares take in part of that weight.", "The d shell of Y is wide enough to take in part of the neighbours' states, so its weight in the filled states can be too high.", "These states are calculated without spin–orbit coupling, which would split Sb 5p."], "caution": "The crystal's structure or ground state is in some doubt; see the notes after the results.", "structure": {"cell": {"a": 6.33}, "sites": [["Y", "4a", 0, 0, 0], ["Ni", "4c", 0.25, 0.25, 0.25], ["Sb", "4b", 0.5, 0.5, 0.5]], "relaxed_in": "r²SCAN", "starting_structure": "a measured one from the Crystallography Open Database"}, "values": {"filled_shells": {"Y 4d": {"electrons_per_atom": 2.3, "centre_eV": -2.58, "lower_mark_eV": null, "upper_mark_eV": -0.8}, "Ni 3d": {"electrons_per_atom": 9.0, "centre_eV": -1.76, "lower_mark_eV": -3.0, "upper_mark_eV": -1.0}, "Sb 5s": {"electrons_per_atom": 1.5, "centre_eV": -9.92, "lower_mark_eV": -10.5, "upper_mark_eV": -8.1}, "Sb 5p": {"electrons_per_atom": 3.8, "centre_eV": -3.26, "lower_mark_eV": -4.9, "upper_mark_eV": -1.0}}, "shares_within_0.3_eV_of_the_valence_band_top_percent": {"Y 4d": 59, "Sb 5p": 20, "Ni 3d": 14, "the rest": 7}, "shares_within_0.3_eV_of_the_conduction_band_bottom_percent": {"Y 4d": 43, "Ni 3d": 38, "Sb 5p": 13, "the rest": 6}, "shares_of_the_highest_filled_state_percent": {"Y 4d": 72, "Sb 5p": 16, "Ni 3d": 4, "the rest": 8}, "shares_of_the_lowest_empty_state_percent": {"Ni 3d": 45, "Y 4d": 40, "Sb 5p": 12, "the rest": 3}}, "ground_state": {"method": "r²SCAN", "program": "our DFT code", "energy_above_hull_meV_per_atom": 0, "magnetic_order": "none"}, "notes_on_the_results": {"notes": ["Part of Y 4d lies far down, among the s bands, which pull its lower mark down to −7.3 eV, so that isn't given as a value.", "The remaining notes are on the crystal's structure and ground state.", "Without spin–orbit coupling, a narrow gap in r²SCAN of a compound of Sb, Te, Hg or Tl can be too wide as well as too narrow."]}, "run_times": {"this_property": ["Our DFT code, r²SCAN single point with density of states (3 atoms, 8×8×8 k-mesh, 15×15×15 k-mesh for the density of states): 11 s on 4 vCPUs (Intel Xeon)."]}}